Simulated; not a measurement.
{"formula": "SrBi2O4", "space_group": "R-3m", "property": "spin–orbit splittings at the band edges", "method": {"name": "r²SCAN with spin–orbit coupling", "program": "dft", "known_error": "In our tests on 11 semiconductors with no atom heavier than tellurium, r²SCAN's split-off energies were typically 5% under the measured ones (in Carrier and Wei, arXiv:cond-mat/0403409), while its gaps are usually too narrow, and its spin splittings have had only one test against measurement (Sakano et al., arXiv:1205.3005)."}, "notes": ["The bands, and so the gap, were made self-consistent with spin–orbit coupling, with no atom moved.", "The crystal has an inversion, which with time reversal keeps every level twofold, so no band's spins are split.", "Coordinates of k are in the reciprocal axes of the conventional cell.", "The remaining notes are on the crystal's structure and ground state.", "Without spin–orbit coupling, a wide gap in r²SCAN+rVV10 of an oxide of Bi is typically within about 10% of the measured edge of absorption."], "values": {"r²SCAN_gap_without_the_coupling_eV": 2.63, "r²SCAN_gap_with_the_coupling_eV": 2.56, "valence_top_at": "near k = (0.33, 0.34, 0.29)", "conduction_bottom_at": "zone-boundary point k = (0.5, 0, 0.5)", "valence_spin_splitting_meV": 0, "valence_spin_splitting_coefficient_α_eV_Å": 0, "conduction_spin_splitting_meV": 0, "conduction_spin_splitting_coefficient_α_eV_Å": 0}, "structure": {"cell": {"a": 3.966, "c": 29.431}, "sites": [["Sr", "3a", 0, 0, 0], ["Bi", "6c", 0, 0, 0.2275], ["O", "6c", 0, 0, 0.1041], ["O", "6c", 0, 0, 0.2957]], "relaxed_in": "r²SCAN+rVV10", "starting_structure": "a calculated one from the Alexandria database"}, "ground_state": {"method": "r²SCAN+rVV10", "program": "dft", "energy_above_hull_meV_per_atom": 72, "magnetic_order": "none"}, "notes_on_the_results": {"notes": ["Without the coupling, neither edge is a threefold level that lies clear of the other bands, so no split-off energy is given.", "The remaining notes are on the crystal's structure and ground state.", "The crystal lies 72 meV per atom above another structure of this formula, one from the Materials Project in space group C2/m."]}, "run_times": {"this_property": ["r²SCAN single point, 2 runs (7 atoms): 4 s (392 k-points) and 5 s (100 k-points) on 4 vCPUs (AMD EPYC).", "r²SCAN single point with band energies, 2 runs (7 atoms, 100 k-points): 4 s (bands at 25 k-points) and 7 s (bands at 60 k-points) on 4 vCPUs (AMD EPYC).", "r²SCAN+SOC single point with band energies (7 atoms, 100 k-points, with a search for the band edges): 31 s on 16 vCPUs (AMD EPYC).", "Together these used 9.6 vCPU-minutes."]}}